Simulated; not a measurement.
{"formula": "CaCoRhP2", "space_group": "I-4m2", "property": "relaxed structure and formation energy", "method": {"name": "r²SCAN", "program": "dft", "known_error": "On magnetic metals in our tests, it missed measured formation enthalpies by 0.08 eV per atom and volumes by 2% on average. Its competing phases and elements may have used any of our builds. Put on one zero, their energies agreed within 0.13 meV per atom in nine of ten, but about one magnetic run in fifty ended in another state."}, "notes": ["A learned potential took the relaxation's first steps, and DFT finished it. No distortion of lower symmetry was looked for, except any that an order of spins or orbitals brings, so the crystal may be unstable against one.", "The hull is built from a list of measured and predicted phases of these elements, in the same method. Most of those were relaxed by a learned potential and then loosely by DFT, which in a few left the potential's cell as it was.", "In our tests the cohesive energies of 22 transition metals missed by 0.4 eV per atom on average, and a compound carries its elements' errors in proportion.", "The states at the Fermi level are averaged over about 0.1 eV.", "Our list of phases has no other structure of this formula, so none was compared.", "r²SCAN puts the magnetic metals Cr, Fe and Co too low in energy beside many of their compounds, so one that has been made can seem unstable, most of all where that element is among its competing phases. In our tests, the formation energies of CoSb, Co₂P, Zr₂Co, HfCo₂, FeGe, FeSi and Cr₃Si lay about 0.1 to 0.2 eV per atom above measured ones, but those of Pt's alloys with Cr or Fe (CrPt₃, FePt, FePt₃ and Fe₃Pt) lay about as far below.", "r²SCAN can give a metal moments that are too large, or that the real one lacks, and can choose the wrong order."], "values": {"formation_energy_eV_per_atom": -0.937, "energy_above_hull_meV_per_atom": 42, "cohesive_energy_eV_per_atom": 4.74, "band_gap_eV": 0.0, "states_at_fermi_level_per_eV_per_atom": 0.36, "unenhanced_sommerfeld_coefficient_mJ_per_K2_per_mol_of_atoms": 0.85, "density_g_per_cm3": 5.85, "volume_Å3_per_atom": 14.98, "magnetic_order": "antiferromagnetic", "kind_of_order_is_decided_in_this_method": true, "net_moment_μB_per_formula_unit": 0.0, "dimensions_of_bonding": 3, "is_polar": false, "nearest_neighbours_Å": {"Co–P": 2.32, "Rh–P": 2.32, "Ca–P": 3.04}, "neighbours": {"Ca": "8 P at 3.04 Å [2 more P at 3.61 Å]", "Co": "4 P at 2.32 Å and 4 Rh at 2.79 Å [CoP₄ tetrahedron, angles 106 to 117°]", "Rh": "4 P at 2.32 Å and 4 Co at 2.79 Å [RhP₄ tetrahedron, angles 106 to 117°]", "P": "2 Co at 2.32 Å, 2 Rh at 2.32 Å, 1 P at 2.37 Å and 4 Ca at 3.04 Å"}, "shortest_distances_of_other_pairs_Å": {"Ca–Co": 3.11, "Ca–Rh": 3.11, "Ca–Ca": 3.95, "Co–Co": 3.95, "Rh–Rh": 3.95}, "lowest_mixture_of_other_formulas": [{"formula": "CaCo2P2", "space_group": "I4/mmm", "share_of_atoms": 0.5, "formation_energy_eV_per_atom": -0.858, "structure_is_from": "the Materials Project"}, {"formula": "CaRh2P2", "space_group": "P3_221", "share_of_atoms": 0.5, "formation_energy_eV_per_atom": -1.1, "structure_is_by_analogy": true}], "energy_above_that_mixture_meV_per_atom": 42}, "structure": {"cell": {"a": 3.952, "c": 9.593}, "sites": [["Ca", "2a", 0, 0, 0], ["Co", "2c", 0, 0.5, 0.25], ["Rh", "2d", 0, 0.5, 0.75], ["P", "4e", 0, 0, 0.3764]], "relaxed_in": "r²SCAN", "before_relaxation": {"source": "a calculated one from the Open Quantum Materials Database", "space_group": "I-4m2", "cell": {"a": 3.947, "c": 9.644}, "sites": [["Ca", "2a", 0, 0, 0], ["Co", "2c", 0, 0.5, 0.25], ["Rh", "2d", 0, 0.5, 0.75], ["P", "4e", 0, 0, 0.3795]]}}, "notes_on_the_results": {"notes": ["Through its 8 P, Ca shares faces with 4 Ca, edges with 4 Ca, 4 Co and 4 Rh, and corners with 8 Co and 8 Rh. Through its 4 P, Co shares edges with 4 Ca and 4 Rh, and corners with 8 Ca and 4 Co (Co–P–Co 117°). Through its 4 P, Rh shares edges with 4 Ca and 4 Co, and corners with 8 Ca and 4 Rh (Rh–P–Rh 117°).", "The formation energy is relative to fcc Ca, ferromagnetic fcc Co (lower in r²SCAN than its usual form), fcc Rh and black P (measured enthalpies usually start from red P or else from white P, which lies higher)."]}, "run_times": {"relaxation_and_ground_state": ["The learned potential PET-OMat, first guess at the structure, which DFT may not use (5 atoms): 9 s on 4 vCPUs (AMD EPYC).", "r²SCAN single point, 6 runs: from 10 s (5 atoms, 128 k-points, spin-polarised) to 46 s (10 atoms, 256 k-points, spin-polarised, light settings) on 4 vCPUs (Intel Xeon), summing to 2.5 min.", "r²SCAN single point, 3 runs (spin-polarised): from 11 s (20 atoms, 128 k-points, light settings) to 14 s (10 atoms, 600 k-points) on 16 vCPUs, summing to 38 s.", "r²SCAN relaxation (5 atoms, 512 k-points, spin-polarised, 5 steps): 33 s on 4 vCPUs (Intel Xeon).", "r²SCAN relaxation (10 atoms, 256 k-points, spin-polarised, 6 steps): 32 s on 16 vCPUs (Intel Xeon).", "r²SCAN single point with band energies (10 atoms, 600 k-points, bands at 240 k-points, spin-polarised): 61 s on 16 vCPUs (Intel Xeon).", "Together these used 48 vCPU-minutes."]}}